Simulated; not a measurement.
{"formula": "La5GaTe8", "space_group": "I-4", "property": "dielectric response", "method": {"name": "r²SCAN perturbation theory for the field, and r²SCAN+rVV10 finite displacements for the vibrations, at 0 K", "program": "dft", "known_error": "In our tests against measurements, in r²SCAN, electronic permittivities of main-group and closed-shell compounds were typically 4% too high (65 crystals), and static ones from 20 to 40 were 16% off (20, mostly measured at room temperature)."}, "notes": ["In our tests on crystals that have gaps under 1.5 eV and no Pb or Bi, the electronic permittivity was up to 40% off.", "The indices and the reflectance, at normal incidence, hold well below the gap and above the vibrations, and the polarisability is by Clausius and Mossotti's relation. A single permittivity is a mean over directions, and the single index and the reflectance follow from the mean electronic permittivity. The principal indices are listed lowest first, and the birefringence is their spread.", "Tensors have x along a and y in the plane of a and b, and a Born tensor is that of the atom at its site's listed position, with a row for each direction of the field. An element's sites are numbered in the structure's order.", "The listed frequencies are harmonic, at Γ and transverse, with each degenerate set given once. Stability away from Γ wasn't calculated.", "The static permittivity is for a cell that keeps its shape, so it leaves out any part from a piezoelectric strain.", "The values leave out spin–orbit coupling.", "The remaining notes are on the crystal's structure and ground state.", "Without spin–orbit coupling, a narrow gap in r²SCAN+rVV10 of a compound of Sb, Te, Hg or Tl can be too wide as well as too narrow."], "caution": "Some of these results are doubtful; see the notes after them.", "structure": {"cell": {"a": 9.654, "c": 9.678}, "sites": [["La", "2a", 0, 0, 0], ["La", "8g", 0.128, 0.2475, 0.6217], ["Ga", "2c", 0, 0.5, 0.25], ["Te", "8g", 0.0749, 0.1751, 0.2967], ["Te", "8g", 0.0757, 0.3232, 0.9432]], "relaxed_in": "r²SCAN+rVV10", "starting_structure": "a guess, made by putting other elements into another crystal's structure, and relaxing or resizing it with learned potentials"}, "values": {"static_permittivity": 32.0, "electronic_permittivity": 11.4, "ionic_permittivity": 20.6, "refractive_index": 3.37, "principal_refractive_indices": [3.325, 3.396, 3.396], "birefringence": 0.072, "reflectance_below_the_gap": 0.294, "electronic_polarisability_Å3_per_formula_unit": 83.5, "static_permittivity_tensor": [[29.5, 0, 0], [0, 29.5, 0], [0, 0, 36.9]], "electronic_permittivity_tensor": [[11.5, 0, 0], [0, 11.5, 0], [0, 0, 11.1]], "born_charges_e": [{"site": "La1", "mean": 4.3, "tensor": [[4.22, 0.05, 0], [-0.05, 4.22, 0], [0, 0, 4.46]]}, {"site": "La2", "mean": 4.15, "tensor": [[4.18, 0.16, -0.06], [0.08, 4.14, 0.12], [-0.04, 0.02, 4.14]]}, {"site": "Ga", "mean": 2.71, "tensor": [[2.89, 0.08, 0], [-0.08, 2.89, 0], [0, 0, 2.33]]}, {"site": "Te1", "mean": -2.97, "tensor": [[-3.09, 0.19, 0.27], [0.3, -2.71, -0.27], [0.28, -0.21, -3.11]]}, {"site": "Te2", "mean": -2.93, "tensor": [[-3.05, -0.3, -0.25], [-0.26, -3.02, -0.06], [-0.38, 0.01, -2.73]]}], "infrared_active_frequencies_cm-1": [25, 50, 62, 70, 71, 74, 76, 88, 88, 93, 106, 110, 111, 116, 120, 122, 130, 130, 132, 134], "permittivity_that_each_adds": [5.31, 4.23, 1.16, 0.0, 0.41, 0.03, 0.15, 0.85, 0.31, 0.69, 2.4, 0.43, 0.09, 0.57, 0.39, 1.69, 0.6, 0.08, 0.51, 0.7], "other_optical_frequencies_cm-1": [62, 70, 78, 85, 97, 119, 119, 128, 133], "highest_polar_longitudinal_frequency_cm-1": 163}, "ground_state": {"method": "r²SCAN+rVV10", "program": "dft", "energy_above_hull_meV_per_atom": 31, "magnetic_order": "none"}, "notes_on_the_results": {"notes": ["The least direct gap is only 1.49 eV in r²SCAN+rVV10, whose gaps are usually too narrow, so the electronic permittivity and the figures that grow with it may be too large. In our tests r²SCAN's ε∞ was 7% above measurement in GaAs, but 29% in Cu₂O, whose band edge has d states.", "Of the 20.6 that the ions add to the mean permittivity, 5.31 comes from the vibration at 25 cm⁻¹ (kinetic energy 89% Ga), 4.23 from that at 50 cm⁻¹ (69% Ga, 21% Te and 10% La) and 2.40 from that at 106 cm⁻¹ (54% Te and 45% La). The polar vibrations' mean frequency, weighted by what each adds and taken over inverse squares, is 43 cm⁻¹.", "The lowest optical vibration's kinetic energy is 89% Ga, and the highest one's 72% La and 28% Te."]}, "run_times": {"this_property": ["r²SCAN+rVV10 finite-difference Γ-point phonons with their ground state (14 atoms, 4×4×4 k-mesh): 2.9 min on 16 vCPUs (AMD EPYC).", "r²SCAN DFPT permittivity and Born charges with their ground state (14 atoms, 4×4×4 k-mesh, further k-points of its own for the field's response): 56 s on 16 vCPUs (AMD EPYC).", "Together these used 61 vCPU-minutes."]}}